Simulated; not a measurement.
{"fragment": "SiHCl3", "formula": "SiHCl3", "covered_by": "C*, 12 in the cell, or 8.9 a nm²", "face": "Mo₃Si(110)", "about": "Part of a network of reactions for the thermal atomic layer deposition of Mo3Si on itself. The slab was cut from the crystal at rev-vdW-DF2's lattice (a = 4.891 Å), and is 6.7 Å thick, with its lowest 44% of atoms held and Si outermost. In rev-vdW-DF2 it had the lowest surface energy of 15 endings of 5 low-index faces that aren't polar, each in its smallest cell, at chemical potentials midway between those of the film's equilibria with its two neighbouring solids. In rev-vdW-DF2's tests of this slab with Cl, CO and an adatom, a finer k-mesh than the energies' moved an energy of adsorption by up to 0.008 eV (0.5%), a wider cell (where the site was the same) by 0.005 eV (0.3%), and more held layers by 0.05 eV (3.1%), where the percentages are of those energies' mean size.", "method": "Plane-wave PAW DFT in our DFT code. rev-vdW-DF2 made the structures and vibrations, from starts that learned potentials proposed, and r²SCAN+rVV10, optB88-vdW and RPBE are single points on those structures. optB88-vdW is close kin to rev-vdW-DF2, so their agreement shows little. RPBE has no dispersion, so it binds large fragments too weakly, to the slab and to each other. A star marks what is adsorbed. Energies are electronic, with no zero-point energy unless they say so. PET-MAD ran with D3 dispersion. The slab is Mo48Si24, with its lowest 32 atoms held, in a cell of 1.35 nm² by 25 Å, with a dipole correction. Its k-mesh is 2×2 shifted for structures and 3×3 shifted for energies, which are extrapolated from a Gaussian smearing of 0.2 eV. Each energy had a search for lower electronic states. rev-vdW-DF2's also tested for a magnet, and the other methods have spin only where it found one. In a bond or a structure the slab's atoms are marked (s) and the layer's (l), and z is from the slab's highest atom under the layer alone. Atoms count as bonded within 1.22 times the sum of their covalent radii plus 0.1 Å, and hollows of different stacking aren't told apart. Wavenumbers are with the slab held still, so by the reduced mass the stretch of a bond to one of its atoms is too low, by up to about half where that atom is much the lighter. The layer is held still too, so the stretch of a heavy atom's bond to one of its light atoms can be several times too low. The layer's copies are spectators, and whatever the equation names is added to them. Every structure has that same count, which stay whole on the slab but are arranged anew, and its energy is taken against the layer alone, as its own search arranged it, which needn't be the lowest way. What is added can squeeze the spectators into the rest of a small cell, which can cost more than on a wide face at this coverage. Only a metal atom that is added, bare or in a complex, may bond to spectators, and not if one of its ligands is their like. Any other bond to one counts as another species, and so as another step. Whether such a layer would form, or last at a process's temperature, isn't tested here.", "the_layer_alone_in_rev-vdW-DF2": {"copies_by_their_bonds": {"C to 2 Mo and 2 Si": 6, "C to 3 Mo and 1 Si": 2, "C to 4 Mo and 1 Si": 2, "C to 5 Mo and 1 Si": 2}, "copies_under_a_slab_atom": 4, "it_rebuilds_the_face": "It moves atoms of the slab by up to about 1.6 Å."}, "known_errors": ["Against 9 binding energies of H, O and small molecules on Ru, Rh and Ir, derived from measurements, the mean absolute error was 0.33 eV (29% of the mean size) in rev-vdW-DF2, 0.49 (43%) in r²SCAN+rVV10, 0.33 (29%) in optB88-vdW and 0.29 (25%) in RPBE. In rev-vdW-DF2, all of them were too strong. RPBE's error is mostly that of NH₃ and two alkanes, which it binds too weakly or not at all. In rev-vdW-DF2, 7 differences between them of over 0.2 eV (0.61 on average) were 25% off, and 100% had the right sign. So rev-vdW-DF2 missed our pass mark (0.2 eV and 25%, with differences under 50% off and 85% right in sign). Trends between faces are barely tested. No measured case had a halogen, a precursor or a large ligand, or was on Mo or a compound.", "That check is of clean faces. Among spectators only two values were checked, water's binding among O on Ru and CO's barrier to burning among O on Rh (with 0.44 of a layer, against the measured 0.5), and the mean absolute error was 0.18 eV (20% of the mean size) in rev-vdW-DF2, 0.33 (37%) in r²SCAN+rVV10, 0.18 (21%) in optB88-vdW and 0.27 (30%) in RPBE. These are too few for a pass.", "A lower arrangement may exist. A fragment that is no step's reactant has seldom had such a start.", "Of 161 random states and tops on covered faces, a search twice as long from another seed found one lower by over 0.1 eV for 29 (18%), by 1.12 eV at most, and only a higher one for 25. It found one for 1 of the 2 that had none.", "In 14 random cases with no spin in the narrower cells, VASP's r²SCAN+rVV10 gave the saddles' heights over their two ends within 0.008 eV of this program's on average (1.0% of their mean size), and 0.04 eV at worst."], "search": "The learned potential PET-MAD relaxed 112 starts, and then 64 changes to the lowest. The starts brought the free molecule down onto the layer or into a hole in it, or took its poses from the clean face, so a lower form may lie behind a barrier. Some were set aside, as two spectators came within bonding distance (22 starts). Another learned potential relaxed the lowest again. DFT relaxed 6 of the proposed structures.", "reaction": "SiHCl3(g) → SiHCl3*", "its_energy_eV": {"covered": {"rev-vdW-DF2": -0.48, "r²SCAN+rVV10": -0.51, "optB88-vdW": -0.59, "RPBE": 0.3, "range": "0.89 eV, 189% of their mean size (0.11 eV without RPBE)", "signs": "differ, but only by RPBE's"}, "clean": {"rev-vdW-DF2": -0.49, "r²SCAN+rVV10": -0.52, "optB88-vdW": -0.56, "RPBE": 0.21}}, "rise_from_the_clean_face_eV": {"rev-vdW-DF2": 0.0, "r²SCAN+rVV10": 0.0, "optB88-vdW": -0.03, "RPBE": 0.1, "range": "0.13 eV, of values near zero (0.03 eV without RPBE)", "signs": "too near zero to tell"}, "in_rev-vdW-DF2": {"bonded": "no bond to the slab", "bonded_on_the_clean_face": "H to 1 Mo", "bonds_to_the_slab_Å": "none, and the nearest contact is 2.55 Å", "own_bonds_Å": {"Cl1–Si2": 2.05, "Si2–H3": 1.49, "Si2–Cl4": 2.04, "Si2–Cl5": 2.05}, "bader_charge_e": -0.04, "bader_charges_e": {"Cl1": -0.73, "Si2": 2.78, "H3": -0.63, "Cl4": -0.73, "Cl5": -0.73}, "work_function_eV": {"the_layer_alone": 4.73, "with_it": 4.77}, "wavenumbers_cm-1": "14 21 25 39 49 59 162 166 238 455 556 570 738 752 2125", "to_the_nearest_spectators_Å": ["H3–C(l) 2.87", "Si2–C(l) 3.70", "Cl4–C(l) 3.85"], "structure_Å": "Cl1 0.00 0.00 2.84; Si2 -1.41 -1.21 1.99; H3 -1.45 -0.95 0.53; Cl4 -3.24 -0.84 2.81; Cl5 -0.91 -3.17 2.31; C(l) -1.03 0.99 -1.55; C(l) -3.66 -2.39 -0.70; C(l) -4.49 0.95 -0.37"}, "notes": ["SiHCl3* is bound differently on the clean face (H to 1 Mo), so the two faces' values are of unlike states."], "notes_on_the_results": {"doubts": ["SiHCl3*, with the layer, moves an atom of the slab by about 1.59 Å, so it doesn't simply lie on the face as that was cut."]}, "run_times": ["a search for a fragment's layers with the learned potential PET-MAD (92 atoms): 2,992 s on 16 vCPUs (AMD EPYC).", "anneals by molecular dynamics, and relaxations with a learned potential, and not DFT (84 atoms): 124 s on one shared H100.", "relaxations with a learned potential, and not DFT, 2 runs (84 to 89 atoms): 2 s each on one shared H100.", "rev-vdW-DF2 relaxation of a slab in our DFT code, 10 runs (84 to 89 atoms): 95 to 406 s each on 16 vCPUs (AMD EPYC, Intel Xeon).", "rev-vdW-DF2 single point on a slab in our DFT code, with a search for lower electronic states, 4 runs (84 to 89 atoms): 30 to 475 s each on 16 vCPUs (AMD EPYC, Intel Xeon).", "a search for a fragment's poses with the learned potential PET-MAD (77 atoms): 608 s on 16 vCPUs (AMD EPYC).", "a search for a fragment's poses among spectators with the learned potential PET-MAD (89 atoms): 1,151 s on 16 vCPUs (Intel Xeon).", "r²SCAN+rVV10 single point on a slab in our DFT code, with a search for lower electronic states, 2 runs (84 to 89 atoms): 147 to 244 s each on 16 vCPUs (AMD EPYC, Intel Xeon).", "optB88-vdW single point on a slab in our DFT code, with a search for lower electronic states, 2 runs (84 to 89 atoms): 82 to 84 s each on 16 vCPUs (AMD EPYC, Intel Xeon).", "RPBE single point on a slab in our DFT code, with a search for lower electronic states, 2 runs (84 to 89 atoms): 49 to 58 s each on 16 vCPUs (AMD EPYC).", "rev-vdW-DF2 force constants of an adsorbate by finite differences in our DFT code (89 atoms): 2,125 s on 16 vCPUs (Intel Xeon)."]}